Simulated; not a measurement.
{"formula": "K3LiNp2Se6", "space_group": "C2/m", "property": "altermagnetism and spin splitting", "method": {"name": "r²SCAN+rVV10", "program": "dft", "known_error": "Its classing of a given order agreed with a second analysis for all 137 antiferromagnets in our tests, so it is as sure as the calculated order and structure."}, "notes": ["These values belong to the calculated collinear order, which may well not be the real one, and another order would have others.", "In the calculated order, spins are opposed in half of the Np–Np pairs at 4.19 Å and in all at 4.21 Å. The real crystal's pattern can be another.", "The values leave out spin–orbit coupling.", "The remaining notes are on the crystal's structure and ground state.", "A partly filled 5f shell has several states in r²SCAN, and a calculation can end in one that is up to 0.1 eV per atom above the lowest, with another gap and another ranking of the magnetic orders.", "The moments on neptunium are the spins alone, without the orbital moment, which opposes the spin and is usually as large or larger. The real moments on neptunium, and their order, may be quite different, or they may vanish.", "r²SCAN puts the filled 5f levels of neptunium too high and the empty ones too low, so the real gap may be much wider than r²SCAN's.", "With spin–orbit coupling a gap in r²SCAN+rVV10 is usually too narrow, so it needn't be nearer the real one than the gap without.", "r²SCAN+rVV10 can choose the wrong magnetic order, or give one to a crystal that really has none."], "caution": "The crystal's structure or ground state is in some doubt; see the notes after the results.", "structure": {"cell": {"a": 7.261, "b": 12.582, "c": 7.876, "beta": 107.76}, "sites": [["K", "2a", 0, 0, 0], ["K", "4g", 0, 0.3398, 0], ["Li", "2d", 0, 0.5, 0.5], ["Np", "4h", 0, 0.1673, 0.5], ["Se", "4i", 0.2242, 0, 0.703], ["Se", "8j", 0.2415, 0.3273, 0.7067]], "relaxed_in": "r²SCAN+rVV10", "starting_structure": "a calculated one from the Alexandria database"}, "values": {"is_altermagnet": false, "largest_spin_moment_within_a_sphere_μB": 3.05}, "ground_state": {"method": "r²SCAN+rVV10", "program": "dft", "energy_above_hull_meV_per_atom": 2, "magnetic_order": "antiferromagnetic"}, "notes_on_the_results": {"notes": ["It isn't an altermagnet, since a translation takes one spin's atoms to the other's, which makes the two spins' bands the same at every k-point. None of the orders that were searched is one.", "The remaining notes are on the crystal's structure and ground state.", "The ground state's band edges weren't searched for again with spin–orbit coupling, so its gap with that may be too wide."]}}